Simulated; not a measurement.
{"formula": "Pr2(HPO3)3·H2O", "space_group": "P2_1/c", "property": "point defect", "of": {"defect": "O vacancy", "site": ["O", "4e", 0.3447, 0.1165, 0.7973]}, "method": {"name": "r²SCAN supercell at one k-point, searched from several starting structures in PBEsol, corrected for its size, and set against HSE06's band edges", "program": "VASP 6.6.1, with our DFT code for the band edges and the permittivity, and pydefect 0.10.1 for the correction", "known_error": "Seven anion vacancies' levels were 0.6 eV from measured ones on average; formation energies were 0.5 eV off for Schottky and Frenkel pairs, nearly all in halides, and a like calculation of neutral oxygen vacancies was 0.8 eV off."}, "notes": ["Aligned by the mean electrostatic potential, HSE06's valence-band top lies 0.79 eV below r²SCAN's, and its conduction-band bottom 0.37 eV above r²SCAN's, whose gap is 6.26 eV with the supercell's settings. The 4f electrons of Pr are held in the core, so any band edge, level or trapping that they would bring is left out. Unless it is said below, a deep level stays put while those edges move, so its depth changes by that edge's shift.", "The remaining notes are on the crystal's structure and ground state.", "Pr is calculated as trivalent, with its 4f electrons held in the core, so their moment and levels are left out. Its PAW file is pslibrary's, regenerated with an added f projector that was set by agreement with VASP.", "The gap in r²SCAN is usually too narrow, but the 4f levels that are left out, above all Pr's and Tb's, can really lie inside a wide gap, and make the real one narrower still."], "caution": "Some of these results are doubtful; see the notes after them.", "values": {"host_band_gap_eV": 7.43, "stable_charges": [2, 0], "further_charges_may_be_stable": true, "transition_levels": [{"charges": "+2/0", "above_valence_band_eV": 2.82, "below_conduction_band_eV": 4.61}], "formation_energy_with_fermi_level_at_valence_band_top_eV": {"+2": -5.28, "0": 0.36}, "formation_energy_with_fermi_level_in_mid_gap_eV": 0.36, "growth_for_these_energies": {"chemical_potentials_from_elements_at_0_K_eV": {"O": -3.19}, "in_equilibrium_with": ["the phases into which the crystal would decompose, in its place", "solid PH₃ from our own calculations", "solid (H₃PO₄)₂·H₂O from the Materials Project", "solid PrPO₄ from the Materials Project"]}}, "structure": {"cell": {"a": 9.634, "b": 8.048, "c": 13.611, "beta": 113.51}, "sites": [["Pr", "4e", 0.0903, 0.2129, 0.4619], ["Pr", "4e", 0.317, 0.0791, 0.2676], ["H", "4e", 0.1439, 0.7453, 0.3339], ["H", "4e", 0.2784, 0.0713, 0.8298], ["H", "4e", 0.3053, 0.7294, 0.5213], ["H", "4e", 0.3603, 0.0307, 0.7515], ["H", "4e", 0.5026, 0.6077, 0.4794], ["P", "4e", 0.0446, 0.6159, 0.3289], ["P", "4e", 0.2678, 0.6953, 0.1001], ["P", "4e", 0.4447, 0.2489, 0.0542], ["O", "4e", 0.0571, 0.1682, 0.1142], ["O", "4e", 0.0609, 0.0885, 0.2895], ["O", "4e", 0.1398, 0.0362, 0.8797], ["O", "4e", 0.1444, 0.5641, 0.0446], ["O", "4e", 0.1924, 0.6718, 0.6435], ["O", "4e", 0.3362, 0.1894, 0.1052], ["O", "4e", 0.3447, 0.1165, 0.7973], ["O", "4e", 0.3431, 0.1557, 0.4529], ["O", "4e", 0.4115, 0.6185, 0.181], ["O", "4e", 0.4179, 0.6597, 0.8707]], "relaxed_in": "r²SCAN", "starting_structure": "a measured one from the Crystallography Open Database"}, "ground_state": {"method": "r²SCAN", "program": "our DFT code", "energy_above_hull_meV_per_atom": 29, "magnetic_order_without_4f_moments": "none"}, "notes_on_the_results": {"notes": ["Charges from +2 to −2 were calculated, in a supercell of 160 atoms whose images lie 12.6 Å apart. There, at one mean-value k-point, away from Γ, VASP relaxed 17 defect structures with PBEsol, and then, with r²SCAN, the best at each charge that the defect held. A relaxation stops, often at its first step in the second functional, once it is predicted to gain under 4 meV more in the first or 8 meV in the second, and that gain is counted. One that runs out of steps may have up to 50 meV left. The size correction (after Kumagai and Oba) uses a static permittivity of 6.5 to 7.5 by axis. Of three sites it is on the one that is lowest at a charge of +2, by 0.73 and 1.67 eV in PBEsol. Its other charges were started only there, and on another site its levels may differ. Of the ten sites that O has, only three were calculated.", "The level (+2/0) takes more than one electron at once (negative U), and there the charge +1 lies 1.88 eV higher.", "At a charge of +2, one H atom nearby moves 2.1 Å away from the site, and then has 1 O at 1.10 Å, while one other H atom moves 1.1 Å away from the site. At a charge of 0, its 2 nearest H (at first 0.98 Å away) move about 0.55 Å inwards. At a charge of −2, one H atom nearby moves 2.2 Å, into the empty site, and then has 2 Pr at 2.31 Å, 3 O at 2.49 to 2.67 Å and 1 H at 2.76 Å, while one other H atom moves 1.4 Å.", "By these energies the crystal can't form from H₂ and O₂ at 1000 K and 1 bar (−0.71 eV for H and −1.10 eV for O), so, of the growths that its competing phases allow, the one that needs the least of those gases is taken, whether or not it is the best. These energies put the crystal 29 meV per atom above its competing phases of other formulas, which is within the functional's error, so it is taken as level with them, which narrows the chemical potentials' range or fixes them.", "At a charge of −2, but for the move of the conduction-band bottom to HSE06's, electrons are bound hardly more deeply than in the perfect crystal, if at all, and may lie on the host. So that charge isn't counted. Whether a charge more negative than 0 is stable isn't known, since that turns on an energy that this method can't give.", "These numbers aren't settled, and are only for information. With the Fermi level at the valence-band top, the formation energy came out at 6.99 eV at a charge of −1 and 12.45 eV at −2. Counted from the valence-band top, the runs put the level (0/−2) at 6.04 eV.", "With the Fermi level at the valence-band top, the formation energy is −0.58 eV at a charge of +1. By these runs that charge is never stable.", "With the Fermi level less than 2.64 eV above the valence-band top its energy is below zero, so it would form until it had pushed the Fermi level back.", "At a charge of −2 it has in effect become H on O's site beside a vacancy of H. No barrier to that change was calculated, so a plain vacancy may persist, with other levels. Only the nearest neighbours are listed, so longer bonds may be left out. HSE06 often makes so wide a gap too narrow, by a few tenths of an eV or, in the widest, by over 2 eV, so levels may lie further from one edge or both than is given, and one just inside the true gap may be missed. The edges' error also passes into the formation energies of charged states, and of those with a shallow or localised carrier."]}, "run_times": {"this_property": ["Our DFT code, r²SCAN single point (80 atoms, 12 k-points): 16 s on 16 vCPUs (Intel Xeon).", "Our DFT code, HSE06 single point with band energies (80 atoms, 9 k-points, bands at 2 k-points): 4.7 min on 32 vCPUs (Intel Xeon).", "Our DFT code, r²SCAN single point with band energies (80 atoms, 24 k-points, bands at 4 k-points): 43 s on 16 vCPUs (Intel Xeon).", "Our DFT code, r²SCAN DFPT Γ-point phonons, permittivity and Born charges with their ground state (80 atoms, 12 k-points): 75 min on 16 vCPUs (AMD EPYC).", "pydefect, finite-size charge corrections, 16 runs: 2 to 4 s each on 4 vCPUs (AMD EPYC), summing to 42 s.", "Its runs, timed or not, include those on the perfect crystal, and any on an element, but not those behind its hull of competing phases."]}}